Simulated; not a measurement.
{"what": "The least recoil energy that knocks SiCl off a surface, as in sputtering and in the ion step of plasma atomic layer etching", "surface": "bare Si(100), with buckled dimers (p(2×2)), then modified (added Cl: 4 in the cell, or 3.4 per nm²)", "kick": "It's given to the group SiCl, led by its Si, along the outward normal. All its atoms get the same velocity, whereas a real collision usually hits one. Of a recoil of the Si alone, only 44% would be the motion of the group as a whole, so its threshold could be quite different.", "series": "Other records change the material, its ending, the modifier, its coverage, the kicked atoms or the angle.", "method": "Born–Oppenheimer molecular dynamics in plane-wave PAW DFT, with r²SCAN in VASP, a cutoff of 400 eV and no dipole correction. It has a shifted 2×2 mesh, Gaussian smearing of 0.08 eV, whose free energy it follows, and the PAW files Cl, H and Si.", "search": "The kicked atoms are given one common velocity, and the rest start still, at 0 K. Velocity Verlet moves them on VASP's forces, with no thermostat and a time step that keeps each move under about 0.1 Å. As bonds stretch, the electrons are solved again from spin-polarised starts, and a lower state is taken. A trial near the threshold then goes back to about where that state became the lower. The energy that it still gains is added to the outward motion of the kicked atoms and their ligands. A trial ends once the leading atom has turned back, or has come clear, with whatever it carries, by 2.5 Å more than the covalent radii's sum and at least 4 Å, or by 0.8 Å less once it's over the whole slab and pulled by under 0.2 eV/Å. One that does neither in 1.6 ps or 700 steps, or that nears the slab's next image, counts as not leaving. One that is clear counts as leaving if it has energy to spare. That is its kinetic energy along the normal, less the binding that remains and the numerical drift of the total energy, of which a hot molecule, or one with atoms that weren't kicked, is charged only its rise's share. The binding comes from the slab and the fragment calculated apart, each neutral and as it stands. Kicks are tried until one that takes it off and one that doesn't lie within 6%. That assumes that a stronger kick never does less, which can fail where the atom runs into others or can take them with it. Where that seemed likely, a weaker kick was tried too.", "limits": "This is one site and one direction, and counts only the first flight. What leaves is taken to be neutral, and the electrons stay in their lowest state that was found. Their total spin is free to change, which a real flight may be too quick for, and would then cost more. There are no vibrations, which would spread the threshold, and no spin–orbit coupling, which would lower it for a heavy open-shell atom. It isn't the ion energy at which sputtering begins, since an ion passes on only part of its energy, and that has to be turned outwards.", "check_against_measurements": "Three thresholds in r²SCAN were checked against electron-beam damage. A threshold's largest part is the energy to free an atom, which was checked by 24 elements' cohesive energies, without zero-point or spin–orbit terms. In r²SCAN those are a mean of 0.36 eV (6%) off, and the differences between elements 0.51 eV (25%), of which 94% have the right sign. The three thresholds meet the marks that were set beforehand, but those differences miss theirs, of 20%, so a comparison between elemental solids is rough. Si's own cohesive energy is 4.67 eV, 0.2% over its sublimation enthalpy at 298 K (CODATA, 1989). Its bonds to other elements weren't checked.", "slab": "Cl₄H₁₆Si₅₆, over 118 Å². The slab was cut from the bulk crystal, with 7 atomic layers and an H-capped back. The lowest 2 layers and their H are held. Of the surface before its modification: The p(2×2) buckling stands in for the real face's closely related c(4×2). The modified layer is the lowest, in r²SCAN+rVV10 in our DFT code, of those that learned potentials proposed after 4,885 trial structures. A plasma leaves a layer that is less ordered, and often thicker. Its lattice is r²SCAN+rVV10's, from our DFT code. Its free atoms were relaxed in r²SCAN in VASP, to a largest force of 0.03 eV/Å.", "threshold_in_r²SCAN": {"eV": 8.92, "between_eV": [8.77, 9.252], "found": "where the spare energy vanishes, by interpolation", "the_Si_leaves_just_above_it_as": "SiCl", "ratio_to_the_frozen_removal_energy": 1.47}, "the_kicked_atoms": {"about": "In r²SCAN, before the kick. Bonds are judged by distance, up to 1.25 times the covalent radii's sum, but none is counted between a compound's cations, and only one for an H on a non-metal. Bader's charges scatter by about 0.1 e between like atoms, and divide a bond between the host's own atoms unreliably.", "kicked_mass_Da": 63.5, "depth_of_the_Si_under_the_highest_atom_Å": 1.94, "bonds_to_the_rest_Å": {"Si–Si": [2.35, 2.35, 2.41]}, "bonds_within_the_group_Å": {"Si–Cl": [2.06]}, "Bader_charges_e": {"the_kicked_Si": 0.73, "the_whole_group": -0.01, "mean_of_the_atoms_that_hold_it": {"Si": 0.18}}, "the_slab's_gap_on_these_k_points_eV": 0.88}, "frozen_removal_energy": {"about": "The energy to take the kicked atoms far away with every atom frozen, theirs and the slab's, as single points on the r²SCAN structure. The slab and the free atoms are each neutral, and each the lowest that a few starting spins led to. The other methods start from r²SCAN's electronic states, and only rVV10 has long-range dispersion. Nothing relaxes, so it's more than a desorption energy.", "eV": {"r²SCAN": 6.05, "r²SCAN+rVV10": 6.28, "PBEsol": 5.92, "RPBE": 5.18, "HSE06": 6.13}, "the_methods": "agree that it costs energy", "spread_eV": 1.09, "spread_%_of_r²SCAN's": 18.1, "moments_in_r²SCAN_μB": {"free SiCl": 1, "the slab that is left": 0.01}, "note": "A level of the slab's is partly filled, by the smearing or at only some k-points, so its moment isn't an isolated vacancy's."}, "trials_in_r²SCAN": [{"kick_eV": 8.77, "outcome": "SiCl comes clear, but would fall back", "after_fs": 273, "steps_calculated": 86, "highest_rise_of_the_group's_centre_Å": 4.13, "kinetic_energy_along_the_normal_eV": 0.02, "binding_that_remains_eV": 0.13, "spare_eV": -0.17, "gained_by_changes_of_spin_state_eV": 0.03, "drift_of_the_total_energy_%_of_the_kick": 1.4}, {"kick_eV": 9.252, "outcome": "SiCl leaves", "after_fs": 157, "steps_calculated": 58, "highest_rise_of_the_group's_centre_Å": 4.04, "kinetic_energy_along_the_normal_eV": 0.61, "binding_that_remains_eV": 0.16, "spare_eV": 0.4, "gained_by_changes_of_spin_state_eV": 0.03, "drift_of_the_total_energy_%_of_the_kick": 0.8}], "the_slowest_flight_that_left": {"about": "In r²SCAN, after the kick of 9.252 eV. The rise, the kinetic energy and the pull are along the normal, for the centre of mass of the kicked atoms with any ligands that hung on them, less any that have broken away. Their moment is that within the PAW spheres, which hold only part of it.", "columns": ["fs", "rise_Å", "kinetic_energy_eV", "the_cell's_potential_energy_eV", "pull_back_eV_per_Å", "moment_μB"], "rows": [[9.83, 0.51, 8.29, 0.93, 3.39, 0.0], [20.48, 1.01, 6.22, 2.74, 4.59, 0.0], [34.36, 1.55, 3.91, 4.64, 3.31, 0.0], [51.15, 2.07, 2.7, 5.66, 1.78, 0.0], [69.59, 2.56, 1.85, 6.25, 1.76, 0.02], [93.03, 3.05, 1.14, 6.41, 1.03, 0.12], [119.84, 3.5, 0.8, 6.91, 0.55, 0.22], [157.23, 4.04, 0.61, 7.07, 0.18, 0.29]], "hardest_pull_eV_per_Å": 4.61, "at_a_rise_of_Å": 1.09, "as_SiCl_comes_clear": {"angle_from_the_normal_deg": 23, "kinetic_energy_of_its_sideways_motion_eV": 0.11, "kinetic_energy_of_its_rotation_and_vibration_eV": 0.54, "kinetic_energy_of_the_slab_eV": 0.98, "largest_move_of_an_atom_of_the_slab_Å": 1.08}}, "tests_of_the_method": {"The frozen removal energy in r²SCAN on a Γ-centred 3×3 mesh": {"eV": 6.06, "difference_eV": 0.01, "difference_%": 0.1}}, "structure": {"about": "In Å, with atoms counted from 0.", "cell": [[10.872, 0.0, 0.0], [0.0, 10.872, 0.0], [0.0, 0.0, 24.9]], "symbols": ["Si", "Si", "Si", "Si", "Si", "Si", "Si", "Si", "Si", "Si", "Si", "Si", "Si", "Si", "Si", "Si", "H", "H", "H", "H", "H", "H", "H", "H", "H", "H", "H", "H", "H", "H", "H", "H", "Si", "Si", "Si", "Si", "Si", "Si", "Si", "Si", "Si", "Si", "Si", "Si", "Si", "Si", "Si", "Si", "Si", "Si", "Si", "Si", "Si", "Si", "Si", "Si", "Si", "Si", "Si", "Si", "Si", "Si", "Si", "Si", "Si", "Si", "Si", "Si", "Si", "Si", "Si", "Si", "Cl", "Cl", "Cl", "Cl"], "positions": [[5.436, 5.436, 2.928], [8.154, 8.154, 2.928], [5.436, 0.0, 2.928], [8.154, 2.718, 2.928], [0.0, 5.436, 2.928], [2.718, 8.154, 2.928], [0.0, 0.0, 2.928], [2.718, 2.718, 2.928], [9.513, 6.795, 4.287], [1.359, 9.513, 4.287], [9.513, 1.359, 4.287], [1.359, 4.077, 4.287], [4.077, 6.795, 4.287], [6.795, 9.513, 4.287], [4.077, 1.359, 4.287], [6.795, 4.077, 4.287], [4.622, 4.638, 2.007], [6.25, 6.233, 2.007], [7.356, 7.339, 2.007], [8.951, 8.968, 2.007], [4.644, 10.056, 2.0], [6.227, 0.815, 2.0], [7.338, 1.927, 2.0], [8.969, 3.509, 2.0], [0.791, 6.251, 2.0], [10.08, 4.62, 2.0], [3.533, 8.945, 2.0], [1.903, 7.362, 2.0], [0.814, 0.798, 2.007], [10.057, 10.074, 2.007], [1.92, 1.904, 2.007], [3.515, 3.532, 2.007], [8.172, 5.417, 5.64], [0.03, 8.124, 5.65], [8.144, 0.01, 5.648], [10.831, 2.759, 5.638], [2.708, 5.446, 5.648], [5.395, 8.194, 5.638], [2.736, 10.853, 5.64], [5.466, 2.688, 5.65], [1.373, 6.781, 7.082], [4.066, 9.523, 7.099], [1.345, 1.373, 6.886], [4.086, 4.067, 6.939], [6.78, 6.809, 6.886], [9.522, 9.503, 6.939], [6.809, 1.345, 7.082], [9.502, 4.087, 7.099], [0.0, 5.45, 8.494], [2.704, 8.154, 8.494], [0.041, -0.007, 8.235], [2.725, 2.677, 8.234], [5.476, 5.428, 8.235], [8.161, 8.113, 8.235], [5.436, 10.886, 8.494], [8.139, 2.718, 8.494], [4.177, 6.75, 9.728], [6.84, 9.413, 9.727], [4.044, 1.472, 9.76], [6.682, 4.11, 9.761], [9.48, 6.907, 9.76], [1.246, 9.546, 9.76], [9.613, 1.315, 9.728], [1.404, 3.977, 9.727], [3.492, 4.662, 10.5], [5.999, 7.591, 10.957], [2.27, 0.448, 10.923], [5.047, 3.107, 11.171], [7.706, 5.884, 10.923], [10.481, 8.544, 11.169], [8.927, 10.099, 10.5], [0.563, 2.156, 10.957], [0.061, 2.658, 12.894], [5.497, 8.093, 12.894], [8.189, 5.401, 12.874], [2.754, -0.034, 12.874]], "held_atoms": [0, 1, 2, 3, 4, 5, 6, 7, 8, 9, 10, 11, 12, 13, 14, 15, 16, 17, 18, 19, 20, 21, 22, 23, 24, 25, 26, 27, 28, 29, 30, 31], "kicked_atoms": [65, 73], "direction_of_the_kick": [0, 0, 1], "moves_of_over_0.2_Å_by_the_end_of_the_trial_at_9.252_eV": {"Si 44": [-0.01, 0.01, 0.2], "Si 48": [-0.1, 0.0, 0.19], "Si 52": [0.02, 0.01, 0.38], "Si 53": [-0.01, -0.02, 0.39], "Si 55": [0.0, 0.1, 0.19], "Si 56": [0.25, 0.44, 0.17], "Si 57": [-0.45, -0.25, 0.17], "Si 59": [0.33, 0.18, 0.43], "Si 60": [-0.18, -0.34, 0.43], "Si 64": [-0.07, 0.49, 0.1], "Si 65": [-0.43, 0.44, 4.13], "Si 67": [-0.16, 0.35, -0.56], "Si 68": [0.03, -0.03, 0.97], "Si 69": [-0.35, 0.16, -0.56], "Si 70": [-0.49, 0.07, 0.1], "Cl 72": [0.18, -0.18, 0.1], "Cl 73": [0.93, -0.93, 3.97], "Cl 74": [0.73, -0.73, 0.31]}}, "run_times": ["r²SCAN relaxation in VASP (76 atoms): 332 s on 32 vCPUs (Intel Xeon).", "single point in VASP (r²SCAN), 6 runs (74 to 76 atoms): 67 to 794 s each on 32 vCPUs (AMD EPYC).", "single points of a free atom or molecule in VASP, in several spin states (r²SCAN), 3 runs (2 atoms): 40 to 52 s each on 16 vCPUs (AMD EPYC, Intel Xeon).", "a leg of a r²SCAN trajectory in VASP, 7 runs (76 atoms): 1,470 to 4,692 s each on 32 vCPUs (AMD EPYC, Intel Xeon).", "single points in VASP (r²SCAN, r²SCAN+rVV10, PBEsol, RPBE), 2 runs (74 to 76 atoms): 164 to 269 s each on 32 vCPUs (AMD EPYC).", "single points of a free atom or molecule in VASP, in several spin states (r²SCAN, r²SCAN+rVV10, PBEsol, RPBE) (2 atoms): 76 s on 16 vCPUs (AMD EPYC).", "r²SCAN single point in VASP, with Bader's charges by critic2 (76 atoms): 93 s on 32 vCPUs (AMD EPYC).", "single points in VASP (r²SCAN, HSE06), 2 runs (74 to 76 atoms): 551 to 2,387 s each on 32 vCPUs (AMD EPYC).", "single points of a free atom or molecule in VASP, in several spin states (r²SCAN, HSE06) (2 atoms): 69 s on 16 vCPUs (AMD EPYC)."]}